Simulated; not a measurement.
{"formula": "CeRhGa", "space_group": "Pnma", "property": "relaxed structure and formation energy", "method": {"name": "r²SCAN", "program": "dft", "known_error": "On alloys and other crystals with few anions or none in our tests, it missed measured formation enthalpies by 0.05 eV per atom and volumes by 1.5% on average."}, "notes": ["A learned potential took the relaxation's first steps, and DFT finished it. No distortion of lower symmetry was looked for, except any that an order of spins or orbitals brings, so the crystal may be unstable against one.", "The hull is built from a list of measured and predicted phases of these elements, in the same method. Most of those were relaxed by a learned potential and then loosely by DFT, which in a few left the potential's cell as it was.", "In our tests the cohesive energies of 22 transition metals missed by 0.4 eV per atom on average, and a compound carries its elements' errors in proportion.", "The states at the Fermi level are averaged over about 0.1 eV.", "The formation energy is relative to fcc Ce, fcc Rh and α-Ga.", "The relaxed crystal is itself among the listed phases, one from the Materials Project.", "r²SCAN leaves the 4f electron of trivalent Ce at the Fermi level, which can make an insulator a metal. A partly filled 4f shell has several states in r²SCAN, and a calculation can end in one that is up to 0.1 eV per atom above the lowest.", "r²SCAN can give a metal moments that are too large, or that the real one lacks, and can choose the wrong order.", "The moment on Ce is the spin alone, without the orbital moment, which opposes the spin and is usually larger."], "caution": "Some of these results are doubtful; see the notes after them.", "values": {"formation_energy_eV_per_atom": -0.871, "energy_above_hull_meV_per_atom": 25, "cohesive_energy_eV_per_atom": 4.95, "band_gap_eV": 0.0, "states_at_fermi_level_per_eV_per_atom": 1.29, "unenhanced_sommerfeld_coefficient_mJ_per_K2_per_mol_of_atoms": 3.05, "density_g_per_cm3": 8.71, "volume_Å3_per_atom": 19.86, "magnetic_order": "ferromagnetic", "kind_of_order_is_decided_in_this_method": false, "net_moment_μB_per_formula_unit": 0.91, "dimensions_of_bonding": 3, "is_polar": false, "nearest_neighbours_Å": {"Rh–Ga": 2.54, "Ce–Rh": 2.91}, "neighbours": {"Ce": "4 Rh (1 at 2.91, 1 at 2.96 and 2 at 3.06 Å), 6 Ga at 3.15 to 3.23 Å and 4 Ce (2 at 3.45 and 2 at 3.82 Å) [2 more Rh at 3.74 Å]", "Rh": "4 Ga (1 at 2.54, 1 at 2.55 and 2 at 2.64 Å) and 4 Ce (1 at 2.91, 1 at 2.96 and 2 at 3.06 Å)", "Ga": "4 Rh (1 at 2.54, 1 at 2.55 and 2 at 2.64 Å) and 6 Ce at 3.15 to 3.23 Å"}, "shortest_distances_of_other_pairs_Å": {"Rh–Rh": 3.32, "Ga–Ga": 3.97}, "lowest_mixture_of_other_formulas": [{"formula": "Ce2Rh2Ga3", "space_group": "Pnma", "share_of_atoms": 0.583, "formation_energy_eV_per_atom": -0.859, "structure_is_by_analogy": true}, {"formula": "Ce2Rh2Ga", "space_group": "Immm", "share_of_atoms": 0.417, "formation_energy_eV_per_atom": -0.834, "structure_is_from": "Alexandria"}], "energy_above_that_mixture_meV_per_atom": -22}, "structure": {"cell": {"a": 7.395, "b": 4.652, "c": 6.929}, "sites": [["Ce", "4c", 0.03, 0.25, 0.181], ["Rh", "4c", 0.3506, 0.25, 0.9377], ["Ga", "4c", 0.1904, 0.25, 0.6116]], "relaxed_in": "r²SCAN", "before_relaxation": {"source": "a calculated one from the Materials Project", "space_group": "Pnma", "cell": {"a": 7.424, "b": 4.646, "c": 6.914}, "sites": [["Ce", "4c", 0.0291, 0.25, 0.176], ["Rh", "4c", 0.3481, 0.25, 0.9389], ["Ga", "4c", 0.1926, 0.25, 0.6093]]}}, "notes_on_the_results": {"notes": ["The crystal lies 25 meV per atom above another structure of this formula, one from our own calculations in space group Pnma too but with its atoms arranged differently. That structure has a formation energy of −0.895 eV per atom and 19.5 Å³ per atom, and is listed with 12 atoms in its primitive cell. On its own mesh of k-points, that structure's gap is zero in r²SCAN.", "The magnetic order is undecided, since the lowest states are too close to rank with confidence."]}, "run_times": {"relaxation_and_ground_state": ["r²SCAN single point, 3 runs (12 atoms): from 62 s (180 k-points, light settings) to 15 min (400 k-points, spin-polarised) on 4 vCPUs, summing to 22 min.", "r²SCAN single point, 17 runs (spin-polarised): from 1.9 min (12 atoms, 180 k-points, light settings) to 15 min (24 atoms, 105 k-points, light settings) on 16 vCPUs (AMD EPYC), summing to 1.9 h.", "r²SCAN single point, 2 runs (24 atoms, 192 k-points, spin-polarised): 24 to 65 min each on 32 vCPUs (AMD EPYC).", "r²SCAN relaxation (12 atoms, 200 k-points, spin-polarised, 8 steps): 49 s on one H100 GPU.", "r²SCAN single point, with its SCF unconverged, 2 runs (24 atoms, 192 k-points, spin-polarised): 7.7 to 11 min each on 16 vCPUs (AMD EPYC).", "r²SCAN single point with band energies (12 atoms, 384 k-points, bands at 176 k-points, spin-polarised): 3.2 min on 16 vCPUs (AMD EPYC).", "Together these used 85 vCPU-hours and 49 s of an H100."]}}